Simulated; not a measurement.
{"material": "amorphous Si₀.₇Ge₀.₃O₂ on Si", "family": "amorphous insulators on silicon, germanium and other cubic channels", "design": {"channel": "Si", "host": "Si", "guest": "Ge", "share": 0.3, "nitrogen": 0}, "what": "one periodic stack of amorphous Si₀.₇Ge₀.₃O₂ and Si(001), with two interfaces", "formula": "Ge13O102Si118", "method": "A stack is periodic, with two abrupt interfaces on Si(001), and has no native oxide, interlayer, hydrogen or fixed charge. The insulator has just enough extra anions to take the electrons of the faces' cut bonds. The insulator was melted and quenched between the faces by the learned potential PET-MAD, with every mass set to 25 u, under restraints that keep the channel whole, its back bonds free of anions, the anions apart and the film unpolarised. Then r²SCAN relaxed it for up to about eight steps at one k-point, with the channel's inner planes held, and lined up the two sides by the potentials at their atoms. The insulator's edges are medians over 6 cells of the glass alone, which PET-MAD quenched and r²SCAN relaxed. They are from PBE0 with 1/ε∞ of exact exchange, in one snapshot of PET-MAD's zero-point and 300 K vibrations. The channel's edges are HSE06's at r²SCAN's lattice, with the valence edge raised as spin–orbit coupling raises r²SCAN's. The code is our DFT code, but for the channel's lattice and spin–orbit shift and the glass's ε∞, which are VASP's.", "check_against_measurements": {"summary": "This method failed its check, against internal photoemission from one group on 12 channels and photoemission from seven groups on silicon. Between channels, a change in the insulator's conduction edge over the channel's valence edge was 0.68 eV off (root mean square), where 0.5 was allowed and predicting no change gives 0.70. A change of insulator was 0.69 eV off for electrons, against 0.64, and 0.87 for holes, against 0.92. Without silica, both were about twice as far off as predicting no change. Against internal photoemission, the conduction edges of insulators other than silica lay 0.5 eV too low on silicon, on average, and 0.5 eV too high on germanium. Barriers for holes were 0.7 eV too high on average, and Al₂O₃'s and HfO₂'s on silicon 0.9 to 2.3 eV too high. Nine of the alloy channels weren't compared, SiGe among them. The channel's gap, which the barrier for electrons subtracts, is unchecked, as are the density, the permittivity and the bonds.", "properties": {}}, "caveats": ["The potential feels no long-range field, and it sets where the ions near the interface end up, and so the interface's dipole. Melting eight pairs again in r²SCAN moved their mean barriers by up to 0.7 eV, and the standard errors leave that out.", "A stack has a gap if r²SCAN gives it over 0.3 eV at its one k-point. The others are averaged in, and the mean is unsound if they are the majority.", "By our own rule, a cell is partly crystallised if its cations' strongest Bragg peak is over half a perfect crystal's. Glassy ones have 0.15 to 0.4 of it, and some lie between.", "The hybrid's gaps of these glasses can miss those of real films by about 2 eV either way. Silica's is 9.9 eV against a measured 8.9 (Afanas'ev and Stesmans, 2000)."], "against_photoemission": "This very pair wasn't compared. In the check's SiO₂ on Si, the insulator's conduction edge over the channel's valence edge is 0.11 eV below the median of 3 series of measurements (whose values span 0.2 eV), and the barrier for holes is 1.13 eV above the median of 5 series of measurements (whose values span 0.5 eV). This design may miss by another amount.", "this_stack": {"electron_barrier_ev": 1.999, "hole_barrier_ev": 5.038, "r2scan_gap_at_one_k_point_ev": 0.439}, "mean_of_all_stacks": {"electron_barrier_ev": 2.339, "hole_barrier_ev": 4.699, "percent_with_a_gap": 60.0}, "partly_crystallised": false, "strongest_bragg_peak_of_the_cations": 0.191, "mean_atom_of_the_channel_faces": {"bonds_to_insulator_anions": 2.375, "bonds_to_insulator_cations": 0.0, "bonds_along_the_face": 0.0, "share_with_under_four_bonds": 0.062}, "largest_force_left_ev_angstrom": 0.986, "quench_ps": 13.8, "structure_from_learned_potential": {"lattice_angstrom": [[10.88, 0.0, 0.0], [0.0, 10.88, 0.0], [0.0, 0.0, 33.247]], "sites_fractional": [["Si", 0.9986, 0.0662, 0.4245], ["Si", 0.2243, 0.221, 0.41], ["Si", 0.977, 0.4809, 0.4112], ["Si", 0.2541, 0.803, 0.418], ["Si", 0.5006, 0.9744, 0.4242], ["Si", 0.7777, 0.2645, 0.4059], ["Si", 0.4988, 0.5194, 0.429], ["Si", 0.7249, 0.6938, 0.4058], ["Si", 0.1193, 0.3692, 0.3706], ["Si", 0.3503, 0.1389, 0.3603], ["Si", 0.1129, 0.881, 0.3697], ["Si", 0.3612, 0.6285, 0.3807], ["Si", 0.6417, 0.3531, 0.3616], ["Si", 0.8846, 0.1196, 0.3661], ["Si", 0.623, 0.8694, 0.3739], ["Si", 0.8784, 0.6138, 0.3647], ["Si", 0.0025, 0.2497, 0.3262], ["Si", 0.2424, 0.9902, 0.3264], ["Si", 0.0004, 0.7501, 0.3278], ["Si", 0.2495, 0.5009, 0.3324], ["Si", 0.4969, 0.247, 0.3256], ["Si", 0.7472, 0.9937, 0.3299], ["Si", 0.4924, 0.7464, 0.3321], ["Si", 0.749, 0.4976, 0.3247], ["Si", 0.125, 0.125, 0.2863], ["Si", 0.375, 0.375, 0.2863], ["Si", 0.125, 0.625, 0.2863], ["Si", 0.375, 0.875, 0.2863], ["Si", 0.625, 0.125, 0.2863], ["Si", 0.875, 0.375, 0.2863], ["Si", 0.625, 0.625, 0.2863], ["Si", 0.875, 0.875, 0.2863], ["Si", 0.0, 0.0, 0.2454], ["Si", 0.25, 0.25, 0.2454], ["Si", 0.0, 0.5, 0.2454], ["Si", 0.25, 0.75, 0.2454], ["Si", 0.5, 0.0, 0.2454], ["Si", 0.75, 0.25, 0.2454], ["Si", 0.5, 0.5, 0.2454], ["Si", 0.75, 0.75, 0.2454], ["Si", 0.125, 0.375, 0.2045], ["Si", 0.375, 0.125, 0.2045], ["Si", 0.125, 0.875, 0.2045], ["Si", 0.375, 0.625, 0.2045], ["Si", 0.625, 0.375, 0.2045], ["Si", 0.875, 0.125, 0.2045], ["Si", 0.625, 0.875, 0.2045], ["Si", 0.875, 0.625, 0.2045], ["Si", 0.0, 0.25, 0.1636], ["Si", 0.25, 0.0, 0.1636], ["Si", 0.0, 0.75, 0.1636], ["Si", 0.25, 0.5, 0.1636], ["Si", 0.5, 0.25, 0.1636], ["Si", 0.75, 0.0, 0.1636], ["Si", 0.5, 0.75, 0.1636], ["Si", 0.75, 0.5, 0.1636], ["Si", 0.125, 0.125, 0.1227], ["Si", 0.375, 0.375, 0.1227], ["Si", 0.125, 0.625, 0.1227], ["Si", 0.375, 0.875, 0.1227], ["Si", 0.625, 0.125, 0.1227], ["Si", 0.875, 0.375, 0.1227], ["Si", 0.625, 0.625, 0.1227], ["Si", 0.875, 0.875, 0.1227], ["Si", 0.0025, 0.994, 0.0816], ["Si", 0.2434, 0.2621, 0.0837], ["Si", 0.9983, 0.5087, 0.08], ["Si", 0.2459, 0.7539, 0.082], ["Si", 0.503, 0.9999, 0.0812], ["Si", 0.7524, 0.2452, 0.0791], ["Si", 0.5021, 0.4969, 0.0833], ["Si", 0.757, 0.7452, 0.0814], ["Si", 0.1698, 0.4317, 0.0446], ["Si", 0.3728, 0.1407, 0.0473], ["Si", 0.1149, 0.8645, 0.0391], ["Si", 0.3493, 0.601, 0.0461], ["Si", 0.624, 0.3751, 0.0401], ["Si", 0.8753, 0.1072, 0.0388], ["Si", 0.6258, 0.8624, 0.0411], ["Si", 0.8883, 0.6369, 0.0361], ["Si", 0.9996, 0.1716, 0.9838], ["Si", 0.2337, 0.0256, 0.0102], ["Si", 0.0127, 0.7434, 0.9734], ["Si", 0.2189, 0.4982, 0.9803], ["Si", 0.451, 0.2946, 0.0027], ["Si", 0.7785, 0.9561, 0.9975], ["Si", 0.5146, 0.7021, 0.0069], ["Si", 0.7375, 0.5175, 0.0006], ["O", 0.8872, 0.9309, 0.8122], ["Ge", 0.7485, 0.5063, 0.6116], ["Si", 0.1836, 0.5579, 0.8132], ["Si", 0.5166, 0.6432, 0.5128], ["O", 0.1508, 0.8611, 0.8605], ["O", 0.2137, 0.7975, 0.5496], ["O", 0.9213, 0.6789, 0.9398], ["Si", 0.5401, 0.3833, 0.744], ["Si", 0.4504, 0.2472, 0.4549], ["O", 0.3952, 0.8643, 0.8302], ["O", 0.1452, 0.9922, 0.6036], ["O", 0.1477, 0.2333, 0.5773], ["O", 0.3674, 0.9059, 0.419], ["O", 0.8394, 0.0465, 0.5069], ["Si", 0.8881, 0.3764, 0.9357], ["Si", 0.917, 0.851, 0.6952], ["Ge", 0.2966, 0.272, 0.7764], ["O", 0.1917, 0.0298, 0.9119], ["O", 0.619, 0.6062, 0.9907], ["Ge", 0.1645, 0.387, 0.546], ["O", 0.7137, 0.2792, 0.8344], ["O", 0.1458, 0.0961, 0.4205], ["Si", 0.7322, 0.2069, 0.8757], ["O", 0.9351, 0.988, 0.6771], ["O", 0.8448, 0.2188, 0.6875], ["O", 0.1342, 0.2527, 0.8966], ["O", 0.7808, 0.7169, 0.4499], ["O", 0.3061, 0.6994, 0.7145], ["Si", 0.7011, 0.4223, 0.8217], ["Si", 0.8872, 0.9812, 0.8581], ["O", 0.4933, 0.1991, 0.9682], ["Si", 0.9064, 0.5969, 0.8155], ["O", 0.4334, 0.9327, 0.7487], ["Ge", 0.8329, 0.8007, 0.6092], ["O", 0.4659, 0.6855, 0.7739], ["Si", 0.5043, 0.2324, 0.551], ["Si", 0.4046, 0.8827, 0.9457], ["O", 0.2046, 0.857, 0.7823], ["O", 0.2647, 0.5365, 0.7724], ["O", 0.0475, 0.5503, 0.4445], ["O", 0.3268, 0.9594, 0.9786], ["O", 0.6001, 0.0236, 0.6165], ["O", 0.8256, 0.2761, 0.9065], ["O", 0.8548, 0.7642, 0.6619], ["Ge", 0.5772, 0.62, 0.8878], ["O", 0.8289, 0.8714, 0.7333], ["O", 0.1289, 0.6245, 0.9806], ["Si", 0.8639, 0.4173, 0.53], ["O", 0.964, 0.1752, 0.4572], ["O", 0.8772, 0.8019, 0.5122], ["O", 0.6539, 0.5023, 0.8594], ["O", 0.302, 0.2609, 0.4501], ["O", 0.8864, 0.8699, 0.89], ["Si", 0.834, 0.1774, 0.4819], ["O", 0.8423, 0.5488, 0.507], ["Ge", 0.1303, 0.4112, 0.8948], ["O", 0.0535, 0.7897, 0.706], ["O", 0.7092, 0.7091, 0.9018], ["Si", 0.2005, 0.875, 0.5067], ["O", 0.3598, 0.4061, 0.9889], ["O", 0.1434, 0.1402, 0.9952], ["Ge", 0.28, 0.9803, 0.7575], ["O", 0.9504, 0.9393, 0.446], ["O", 0.3859, 0.9049, 0.6092], ["O", 0.8239, 0.6851, 0.7871], ["Ge", 0.581, 0.1006, 0.9391], ["O", 0.0571, 0.1659, 0.6507], ["O", 0.093, 0.8339, 0.9432], ["O", 0.9807, 0.4546, 0.9076], ["O", 0.9118, 0.6503, 0.8606], ["O", 0.3229, 0.9647, 0.5062], ["O", 0.5068, 0.367, 0.4306], ["Si", 0.736, 0.3183, 0.6759], ["O", 0.4846, 0.1256, 0.4268], ["O", 0.6521, 0.3528, 0.7133], ["O", 0.0453, 0.588, 0.7984], ["O", 0.4712, 0.7671, 0.9659], ["O", 0.6561, 0.6914, 0.5161], ["O", 0.4906, 0.5467, 0.4769], ["Si", 0.9311, 0.9312, 0.4951], ["O", 0.8015, 0.6477, 0.5954], ["O", 0.8311, 0.1131, 0.6166], ["O", 0.3145, 0.8221, 0.9133], ["O", 0.4308, 0.7586, 0.5017], ["Ge", 0.7929, 0.8398, 0.7829], ["O", 0.1507, 0.5526, 0.6681], ["O", 0.0042, 0.0715, 0.8633], ["O", 0.2522, 0.6712, 0.8343], ["Si", 0.8561, 0.7257, 0.8986], ["O", 0.8023, 0.438, 0.6559], ["O", 0.6509, 0.2495, 0.6422], ["O", 0.352, 0.529, 0.6199], ["Si", 0.1631, 0.1412, 0.6126], ["O", 0.7131, 0.0446, 0.963], ["Si", 0.0771, 0.1189, 0.9025], ["Si", 0.1798, 0.8821, 0.9078], ["Ge", 0.1708, 0.7006, 0.6876], ["Ge", 0.2364, 0.8625, 0.5968], ["O", 0.1277, 0.5125, 0.588], ["Si", 0.4701, 0.4946, 0.5919], ["Si", 0.6856, 0.1466, 0.6091], ["O", 0.2054, 0.2717, 0.7248], ["O", 0.2265, 0.4658, 0.9322], ["Si", 0.4604, 0.9025, 0.5062], ["O", 0.2016, 0.7971, 0.4647], ["O", 0.8051, 0.3004, 0.5059], ["O", 0.6419, 0.8692, 0.7976], ["O", 0.6016, 0.1964, 0.8985], ["O", 0.783, 0.458, 0.9578], ["O", 0.0714, 0.9479, 0.5119], ["O", 0.5345, 0.9265, 0.5473], ["Si", 0.3736, 0.6033, 0.7467], ["O", 0.4213, 0.1224, 0.571], ["O", 0.2033, 0.7337, 0.6305], ["Si", 0.7938, 0.6847, 0.4972], ["O", 0.9692, 0.3157, 0.9728], ["O", 0.2139, 0.0062, 0.7092], ["O", 0.1785, 0.4495, 0.8467], ["O", 0.5892, 0.5124, 0.6199], ["O", 0.4632, 0.3585, 0.5723], ["O", 0.274, 0.1074, 0.7874], ["O", 0.8415, 0.4644, 0.8116], ["O", 0.8873, 0.8637, 0.9851], ["Si", 0.4841, 0.9952, 0.5873], ["Si", 0.2085, 0.5654, 0.6224], ["O", 0.9819, 0.1049, 0.9405], ["O", 0.4907, 0.2367, 0.5018], ["O", 0.4529, 0.2667, 0.7515], ["O", 0.4567, 0.498, 0.7262], ["O", 0.7695, 0.067, 0.8665], ["O", 0.5485, 0.9441, 0.4696], ["O", 0.0037, 0.3857, 0.5351], ["O", 0.6263, 0.5775, 0.4116], ["O", 0.7312, 0.1834, 0.445], ["Ge", 0.2072, 0.1575, 0.691], ["Si", 0.2511, 0.8176, 0.8273], ["O", 0.7819, 0.4126, 0.5711], ["Si", 0.9121, 0.1213, 0.6582], ["O", 0.5007, 0.9722, 0.9239], ["O", 0.6444, 0.1944, 0.5646], ["O", 0.6078, 0.4335, 0.7844], ["Ge", 0.4887, 0.8392, 0.7873], ["O", 0.8633, 0.3806, 0.4196], ["O", 0.2794, 0.1611, 0.6438], ["O", 0.4714, 0.5904, 0.555]]}, "structure_after_r2scan": {"lattice_angstrom": [[10.88, 0.0, 0.0], [0.0, 10.88, 0.0], [0.0, 0.0, 33.247]], "sites_fractional": [["Si", 0.9919, 0.0666, 0.422], ["Si", 0.2172, 0.2223, 0.4079], ["Si", 0.9764, 0.4861, 0.4112], ["Si", 0.2497, 0.8084, 0.4142], ["Si", 0.4977, 0.9781, 0.4211], ["Si", 0.7749, 0.2736, 0.4052], ["Si", 0.493, 0.5241, 0.426], ["Si", 0.7213, 0.6988, 0.4044], ["Si", 0.1156, 0.3734, 0.37], ["Si", 0.3451, 0.1455, 0.3588], ["Si", 0.1023, 0.8901, 0.3693], ["Si", 0.3586, 0.6316, 0.3785], ["Si", 0.6388, 0.3606, 0.3619], ["Si", 0.8795, 0.1261, 0.3652], ["Si", 0.6212, 0.873, 0.3719], ["Si", 0.8774, 0.619, 0.365], ["Si", 0.0024, 0.2512, 0.3258], ["Si", 0.2412, 0.9889, 0.3263], ["Si", 0.0005, 0.7511, 0.3271], ["Si", 0.2483, 0.5012, 0.3314], ["Si", 0.4993, 0.2485, 0.3254], ["Si", 0.7473, 0.9959, 0.3291], ["Si", 0.4917, 0.7464, 0.3312], ["Si", 0.7512, 0.5005, 0.3246], ["Si", 0.125, 0.125, 0.2863], ["Si", 0.375, 0.375, 0.2863], ["Si", 0.125, 0.625, 0.2863], ["Si", 0.375, 0.875, 0.2863], ["Si", 0.625, 0.125, 0.2863], ["Si", 0.875, 0.375, 0.2863], ["Si", 0.625, 0.625, 0.2863], ["Si", 0.875, 0.875, 0.2863], ["Si", 0.0, 0.0, 0.2454], ["Si", 0.25, 0.25, 0.2454], ["Si", 0.0, 0.5, 0.2454], ["Si", 0.25, 0.75, 0.2454], ["Si", 0.5, 0.0, 0.2454], ["Si", 0.75, 0.25, 0.2454], ["Si", 0.5, 0.5, 0.2454], ["Si", 0.75, 0.75, 0.2454], ["Si", 0.125, 0.375, 0.2045], ["Si", 0.375, 0.125, 0.2045], ["Si", 0.125, 0.875, 0.2045], ["Si", 0.375, 0.625, 0.2045], ["Si", 0.625, 0.375, 0.2045], ["Si", 0.875, 0.125, 0.2045], ["Si", 0.625, 0.875, 0.2045], ["Si", 0.875, 0.625, 0.2045], ["Si", 0.0, 0.25, 0.1636], ["Si", 0.25, 0.0, 0.1636], ["Si", 0.0, 0.75, 0.1636], ["Si", 0.25, 0.5, 0.1636], ["Si", 0.5, 0.25, 0.1636], ["Si", 0.75, 0.0, 0.1636], ["Si", 0.5, 0.75, 0.1636], ["Si", 0.75, 0.5, 0.1636], ["Si", 0.125, 0.125, 0.1227], ["Si", 0.375, 0.375, 0.1227], ["Si", 0.125, 0.625, 0.1227], ["Si", 0.375, 0.875, 0.1227], ["Si", 0.625, 0.125, 0.1227], ["Si", 0.875, 0.375, 0.1227], ["Si", 0.625, 0.625, 0.1227], ["Si", 0.875, 0.875, 0.1227], ["Si", 0.999, 0.9974, 0.0824], ["Si", 0.2476, 0.2569, 0.0824], ["Si", 0.0162, 0.4974, 0.0784], ["Si", 0.2484, 0.7512, 0.0834], ["Si", 0.5062, 0.9931, 0.0819], ["Si", 0.754, 0.2443, 0.0794], ["Si", 0.506, 0.4941, 0.0844], ["Si", 0.7531, 0.7477, 0.0824], ["Si", 0.2166, 0.4319, 0.0352], ["Si", 0.3679, 0.1184, 0.0485], ["Si", 0.1048, 0.8565, 0.0438], ["Si", 0.3586, 0.6036, 0.0475], ["Si", 0.6254, 0.3717, 0.041], ["Si", 0.8735, 0.1068, 0.0372], ["Si", 0.6218, 0.8571, 0.0392], ["Si", 0.8855, 0.6294, 0.0433], ["Si", 0.995, 0.1712, 0.9812], ["Si", 0.2194, 0.0144, 0.0105], ["Si", 0.9748, 0.7633, 0.955], ["Si", 0.1426, 0.5237, 0.9748], ["Si", 0.4547, 0.2728, 0.0089], ["Si", 0.7754, 0.9536, 0.9974], ["Si", 0.5085, 0.699, 0.0057], ["Si", 0.7342, 0.5192, 0.0011], ["O", 0.8786, 0.941, 0.803], ["Ge", 0.7404, 0.5133, 0.6071], ["Si", 0.1667, 0.5578, 0.8072], ["Si", 0.5066, 0.6501, 0.5085], ["O", 0.1526, 0.8784, 0.8513], ["O", 0.213, 0.8033, 0.5454], ["O", 0.8791, 0.6921, 0.9266], ["Si", 0.5177, 0.3791, 0.7364], ["Si", 0.4452, 0.2501, 0.4504], ["O", 0.3889, 0.8589, 0.8211], ["O", 0.1378, 0.0016, 0.598], ["O", 0.1383, 0.2414, 0.5703], ["O", 0.364, 0.9109, 0.4163], ["O", 0.832, 0.0494, 0.5058], ["Si", 0.8742, 0.3753, 0.9333], ["Si", 0.9073, 0.8617, 0.6871], ["Ge", 0.2801, 0.2711, 0.7703], ["O", 0.187, 0.0382, 0.9063], ["O", 0.6202, 0.611, 0.9891], ["Ge", 0.1628, 0.395, 0.539], ["O", 0.677, 0.3035, 0.8373], ["O", 0.1397, 0.0992, 0.4202], ["Si", 0.7105, 0.2128, 0.8731], ["O", 0.93, 0.9983, 0.6696], ["O", 0.8369, 0.2286, 0.6814], ["O", 0.1228, 0.2587, 0.8931], ["O", 0.7779, 0.7243, 0.4483], ["O", 0.2892, 0.6969, 0.7078], ["Si", 0.6677, 0.4352, 0.8157], ["Si", 0.8739, 0.9947, 0.8485], ["O", 0.5054, 0.1998, 0.9696], ["Si", 0.8827, 0.5979, 0.8054], ["O", 0.4255, 0.9324, 0.74], ["Ge", 0.8018, 0.8134, 0.6026], ["O", 0.4544, 0.6826, 0.765], ["Si", 0.4961, 0.2386, 0.5456], ["Si", 0.3884, 0.8733, 0.9456], ["O", 0.1975, 0.8577, 0.7727], ["O", 0.2494, 0.5376, 0.7669], ["O", 0.0501, 0.5499, 0.4451], ["O", 0.3002, 0.9477, 0.9756], ["O", 0.5933, 0.0337, 0.612], ["O", 0.8026, 0.275, 0.9063], ["O", 0.8458, 0.7757, 0.6537], ["Ge", 0.5416, 0.6285, 0.883], ["O", 0.8163, 0.8866, 0.7243], ["O", 0.06, 0.6477, 0.9747], ["Si", 0.8649, 0.421, 0.5265], ["O", 0.9587, 0.1747, 0.4562], ["O", 0.8694, 0.8053, 0.5115], ["O", 0.6207, 0.5358, 0.8473], ["O", 0.2971, 0.2632, 0.4475], ["O", 0.8547, 0.8814, 0.8791], ["Si", 0.829, 0.18, 0.4804], ["O", 0.8326, 0.5524, 0.5051], ["Ge", 0.1106, 0.4158, 0.8898], ["O", 0.041, 0.7972, 0.6989], ["O", 0.6683, 0.7317, 0.8906], ["Si", 0.1949, 0.8808, 0.5026], ["O", 0.3479, 0.3776, 0.001], ["O", 0.1357, 0.1327, 0.9939], ["Ge", 0.2729, 0.9823, 0.7485], ["O", 0.9398, 0.9412, 0.4444], ["O", 0.3771, 0.9164, 0.6068], ["O", 0.8237, 0.693, 0.7734], ["Ge", 0.5783, 0.0907, 0.9405], ["O", 0.0491, 0.1774, 0.6441], ["O", 0.0719, 0.8383, 0.9281], ["O", 0.9586, 0.4538, 0.9018], ["O", 0.8736, 0.6577, 0.8497], ["O", 0.3158, 0.9725, 0.502], ["O", 0.4996, 0.3718, 0.4277], ["Si", 0.7253, 0.3268, 0.6713], ["O", 0.4812, 0.1302, 0.4215], ["O", 0.6375, 0.3515, 0.7087], ["O", 0.0254, 0.5752, 0.7936], ["O", 0.443, 0.7502, 0.9652], ["O", 0.6468, 0.6951, 0.5127], ["O", 0.4812, 0.5495, 0.4741], ["Si", 0.9231, 0.9342, 0.4934], ["O", 0.7791, 0.6576, 0.5895], ["O", 0.8234, 0.1235, 0.6103], ["O", 0.3059, 0.8263, 0.9083], ["O", 0.4257, 0.7667, 0.4952], ["Ge", 0.7859, 0.8472, 0.7735], ["O", 0.1331, 0.557, 0.66], ["O", 0.9955, 0.0743, 0.8591], ["O", 0.2289, 0.6765, 0.8272], ["Si", 0.8146, 0.7392, 0.8854], ["O", 0.7861, 0.4526, 0.6537], ["O", 0.6436, 0.2602, 0.6364], ["O", 0.3405, 0.5306, 0.6147], ["Si", 0.1554, 0.1515, 0.606], ["O", 0.718, 0.0342, 0.9597], ["Si", 0.0677, 0.1227, 0.8984], ["Si", 0.1769, 0.8924, 0.8988], ["Ge", 0.1549, 0.7034, 0.6805], ["Ge", 0.2298, 0.8718, 0.5923], ["O", 0.1196, 0.5241, 0.5794], ["Si", 0.4582, 0.5009, 0.5858], ["Si", 0.6779, 0.1565, 0.6037], ["O", 0.1842, 0.2751, 0.7194], ["O", 0.1901, 0.4849, 0.9306], ["Si", 0.4532, 0.91, 0.5022], ["O", 0.1963, 0.8026, 0.4609], ["O", 0.8006, 0.3026, 0.505], ["O", 0.6336, 0.8667, 0.7885], ["O", 0.5873, 0.1728, 0.8963], ["O", 0.7793, 0.461, 0.9578], ["O", 0.0646, 0.9504, 0.5093], ["O", 0.5235, 0.9297, 0.5444], ["Si", 0.357, 0.601, 0.7395], ["O", 0.4137, 0.13, 0.5666], ["O", 0.196, 0.7398, 0.6249], ["Si", 0.7863, 0.6891, 0.4953], ["O", 0.9678, 0.317, 0.968], ["O", 0.2087, 0.0121, 0.7002], ["O", 0.1679, 0.4555, 0.8432], ["O", 0.58, 0.5122, 0.6127], ["O", 0.4535, 0.3678, 0.5641], ["O", 0.2609, 0.1059, 0.7797], ["O", 0.807, 0.4712, 0.8017], ["O", 0.8876, 0.8582, 0.9816], ["Si", 0.4757, 0.0033, 0.5836], ["Si", 0.1976, 0.5713, 0.6153], ["O", 0.9768, 0.1059, 0.9372], ["O", 0.4869, 0.2355, 0.4968], ["O", 0.4302, 0.2617, 0.7414], ["O", 0.436, 0.4943, 0.718], ["O", 0.7628, 0.0897, 0.8531], ["O", 0.5443, 0.9557, 0.4671], ["O", 0.0059, 0.3924, 0.5245], ["O", 0.6232, 0.5841, 0.4113], ["O", 0.7267, 0.1894, 0.4435], ["Ge", 0.1982, 0.1658, 0.6842], ["Si", 0.243, 0.8209, 0.8179], ["O", 0.8008, 0.4159, 0.5711], ["Si", 0.9045, 0.1324, 0.6517], ["O", 0.4962, 0.9599, 0.9296], ["O", 0.6364, 0.2043, 0.5595], ["O", 0.5738, 0.427, 0.7787], ["Ge", 0.4807, 0.8361, 0.7778], ["O", 0.8639, 0.3848, 0.4205], ["O", 0.2712, 0.174, 0.6372], ["O", 0.4568, 0.6039, 0.5511]]}, "definitions": "The barrier for holes is the channel's valence edge less the insulator's, and that for electrons is the insulator's conduction edge less the channel's. By our own rule, the glass's valence edge passes over one filled level for every 20 anions, which in oxides usually puts it 0.2 to 0.7 eV under the highest, and with nitrogen can put it further. Its conduction edge passes over up to as many empty levels that are spread over fewer than ten atoms.", "run_times": ["r²SCAN and HSE06 on the channel's crystal in our DFT code (8 atoms): 26 s on 16 vCPUs (Intel Xeon).", "melt, quench and vibrations of the glass with PET-MAD, 6 runs (120 atoms): 1,180 to 2,224 s each on 4 vCPUs (AMD EPYC, Intel Xeon).", "r²SCAN relaxation of the glass in our DFT code, 6 runs (120 atoms): 95 to 246 s each on 16 vCPUs (AMD EPYC, Intel Xeon).", "levels of the glass in our DFT code, once with HSE06 and twice with dielectric-dependent PBE0, 6 runs (120 atoms): 286 to 622 s each on 16 vCPUs (AMD EPYC).", "melt and quench of the insulator on the channel with PET-MAD, 10 runs (233 atoms): 927 to 1,444 s each on 16 vCPUs (AMD EPYC).", "r²SCAN relaxation of the stack in our DFT code, 10 runs (233 atoms): 106 to 284 s each on 16 vCPUs (AMD EPYC, Intel Xeon)."]}